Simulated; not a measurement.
{"formula": "KLiBaZnF6", "space_group": "F-43m", "property": "orbital make-up of the electronic states", "method": {"name": "r²SCAN, with Löwdin's projections of the states", "program": "our DFT code", "known_error": "In our tests on 61 crystals, our DFT code and VASP agreed within 0.05 eV on a centre and 1 point on a share nine times in ten, but another choice of orbitals often changes a share by 10 to 60% of itself, and typically moves a centre by 0.1 eV, or by 0.3 for an early metal's d and 0.7 for a metal's p."}, "notes": ["Our DFT code projects the states on free atoms' orbitals, made orthogonal by Löwdin's method, and our own script averages over energy, so counts and shares are approximate.", "A shell's centre is the mean energy of the middle 80% of its filled states, over all its element's atoms, and its marks are the means around their 10% and 90% points. Its count includes its share of the bonds, so a formally empty shell has one too.", "What a shell has below the lowest energy that is counted, as in the 2s bands of N, O and F, is left out, so its count can be short.", "In our tests against measurement (in arXiv:1505.05245 and arXiv:2007.11150), r²SCAN put the d states of Zn and Cd 1.6 to 3.2 eV too high.", "The shares of the highest filled and the lowest empty state are means over any states that are degenerate with them. Those within 0.3 eV can differ, since a flatter band nearby can outweigh that state.", "The empty d shell of Ba is projected on for the shares, and not for the counts.", "The d shell of Ba is wide enough to take in part of the neighbours' states, so its weight in the filled states can be too high.", "These states are calculated without spin–orbit coupling, which would split Ba 5p.", "The remaining notes are on the crystal's structure and ground state.", "The gap of a halide in r²SCAN is typically 25 to 35% too narrow, by our tests."], "caution": "Some of these results are doubtful; see the notes after them.", "values": {"filled_shells": {"K 3p": {"electrons_per_atom": 6.0, "centre_eV": -10.36, "lower_mark_eV": -10.4, "upper_mark_eV": -10.3}, "Ba 5p": {"electrons_per_atom": 5.9, "centre_eV": -9.61, "lower_mark_eV": -9.8, "upper_mark_eV": -8.7}, "Zn 3d": {"electrons_per_atom": 10.0, "centre_eV": -2.79, "lower_mark_eV": -4.2, "upper_mark_eV": -0.4}, "F 2p": {"electrons_per_atom": 5.8, "centre_eV": -2.13, "lower_mark_eV": -3.9, "upper_mark_eV": -1.0}}, "shares_within_0.3_eV_of_the_valence_band_top_percent": {"F 2p": 62, "Zn 3d": 37, "the rest": 1}, "shares_within_0.3_eV_of_the_conduction_band_bottom_percent": {"F 2p": 6, "Ba 5d": 1, "the rest": 93}, "shares_of_the_highest_filled_state_percent": {"F 2p": 63, "Zn 3d": 36, "the rest": 1}, "shares_of_the_lowest_empty_state_percent": {"F 2p": 4, "the rest": 96}}, "structure": {"cell": {"a": 8.047}, "sites": [["K", "4a", 0, 0, 0], ["Li", "4c", 0.25, 0.25, 0.25], ["Ba", "4b", 0.5, 0.5, 0.5], ["Zn", "4d", 0.75, 0.75, 0.75], ["F", "24g", 0.4997, 0.25, 0.25]], "relaxed_in": "r²SCAN", "starting_structure": "a calculated one from the Materials Project"}, "ground_state": {"method": "r²SCAN", "program": "our DFT code", "energy_above_hull_meV_per_atom": 0, "magnetic_order": "none"}, "notes_on_the_results": {"notes": ["Energies are from the valence-band top, and states are counted down to −12 eV, or −17 for K 3p, Ba 5p and Zn 3d. A shell may have gaps between its marks, so its centre is a mean and needn't be a level. Weight in a distant band can pull a mark far out, and the centre too.", "The highest energy at which K 3p holds most of the states is −10.24 eV, and the next band begins 0.40 eV above that. The highest energy at which Ba 5p holds most of the states is −9.39 eV, and the next band begins 4.60 eV above that.", "The rest of the states lies in shells that aren't named, such as most elements' outer s, or in no orbital, as between the atoms. At the conduction-band bottom it is so large that the named shells are a poor description. Most metals' empty p shells aren't projected on, so their neighbours' counts and shares take in part of that weight.", "The remaining notes are on the crystal's structure and ground state.", "Learned potentials relaxed some other structures of this formula and put them higher, and DFT didn't calculate them, so one may still be lower."]}, "run_times": {"this_property": ["Our DFT code, r²SCAN single point with density of states, 2 runs (10 atoms, 6×6×6 k-mesh, 12×12×12 k-mesh for the density of states): 7 to 8 s each on 16 vCPUs (AMD EPYC).", "Of these, the runs added for the analysis of the shells (methods run: r²SCAN) used 1.9 vCPU-minutes.", "Of these, the runs added for the analysis of the band edges (methods run: r²SCAN) used 2.1 vCPU-minutes.", "A calculation may also rest on runs that weren't added for it."]}}